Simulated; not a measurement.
{"formula": "ZrTiC2", "space_group": "R-3m", "property": "relaxed structure and formation energy", "method": {"name": "r²SCAN", "program": "dft", "known_error": "On alloys and other crystals with few anions or none in our tests, it missed measured formation enthalpies by 0.05 eV per atom and volumes by 1.5% on average. Its competing phases and elements may have used one too. Put on one zero, their energies agreed within 0.13 meV per atom in nine of ten, but about one magnetic run in fifty ended in another state."}, "notes": ["A learned potential took the relaxation's first steps, and DFT finished it. No distortion of lower symmetry was looked for, except any that an order of spins or orbitals brings, so the crystal may be unstable against one.", "The hull is built from a list of measured and predicted phases of these elements, in the same method. Most of those were relaxed by a learned potential and then loosely by DFT, which in a few left the potential's cell as it was.", "In our tests the cohesive energies of 22 transition metals missed by 0.4 eV per atom on average, and a compound carries its elements' errors in proportion.", "The states at the Fermi level are averaged over about 0.1 eV.", "The relaxed crystal is itself among the listed phases, one from the Materials Project."], "caution": "Some of these results are doubtful; see the notes after them.", "structure": {"cell": {"a": 3.209, "c": 15.635}, "sites": [["Zr", "3a", 0, 0, 0], ["Ti", "3b", 0, 0, 0.5], ["C", "6c", 0, 0, 0.2448]], "relaxed_in": "r²SCAN", "before_relaxation": {"source": "a calculated one from the Materials Project", "space_group": "R-3m", "cell": {"a": 3.22, "c": 15.647}, "sites": [["Zr", "3a", 0, 0, 0], ["Ti", "3b", 0, 0, 0.5], ["C", "6c", 0, 0, 0.2444]]}}, "values": {"formation_energy_eV_per_atom": -0.927, "energy_above_hull_meV_per_atom": 64, "cohesive_energy_eV_per_atom": 7.33, "band_gap_eV": 0.0, "states_at_fermi_level_per_eV_per_atom": 0.13, "unenhanced_sommerfeld_coefficient_mJ_per_K2_per_mol_of_atoms": 0.31, "density_g_per_cm3": 5.83, "volume_Å3_per_atom": 11.62, "magnetic_order": "none", "dimensions_of_bonding": 3, "is_polar": false, "nearest_neighbours_Å": {"Ti–C": 2.22, "Zr–C": 2.31}, "neighbours": {"Zr": "6 C at 2.31 Å, 6 Ti at 3.20 Å and 6 Zr at 3.21 Å [ZrC₆ octahedron]", "Ti": "6 C at 2.22 Å, 6 Zr at 3.20 Å and 6 Ti at 3.21 Å [TiC₆ octahedron]", "C": "3 Ti at 2.22 Å and 3 Zr at 2.31 Å"}, "lowest_mixture_of_other_formulas": [{"formula": "TiC", "space_group": "Fm-3m", "share_of_atoms": 0.5, "formation_energy_eV_per_atom": -0.98, "structure_is_from": "the Materials Project"}, {"formula": "ZrC", "space_group": "Fm-3m", "share_of_atoms": 0.5, "formation_energy_eV_per_atom": -1.003, "structure_is_from": "the Materials Project"}], "energy_above_that_mixture_meV_per_atom": 64}, "notes_on_the_results": {"notes": ["The formation energy is relative to ω-Zr (lower in r²SCAN than its usual form), ω-Ti (lower in r²SCAN than its usual form) and graphite.", "Learned potentials relaxed some other structures of this formula and put them higher, and DFT didn't calculate them, so one may still be lower. The nearest is in space group P4/mmm, and is estimated to lie about 45 meV per atom higher.", "No lower state came from starting with parallel spins.", "Its electrons could fill whole bands, but these overlap the next by at least 1.41 eV."]}, "run_times": {"relaxation_and_ground_state": ["The learned potential PET-MAD, first guess at the structure, which DFT may not use (4 atoms): 14 s on 4 vCPUs (AMD EPYC).", "r²SCAN single point, 4 runs (4 atoms): from 5 s (196 k-points, spin-polarised) to 8 s (864 k-points, spin-polarised, light settings) on 4 vCPUs (AMD EPYC), summing to 25 s.", "r²SCAN relaxation (4 atoms, 864 k-points, 5 steps): 9 s on 4 vCPUs (AMD EPYC).", "r²SCAN relaxation (4 atoms, 5,324 k-points, 5 steps): 10 s on 16 vCPUs (AMD EPYC).", "r²SCAN single point with band energies (4 atoms, 864 k-points, bands at 522 k-points): 7 s on 4 vCPUs (AMD EPYC).", "Together these used 6.3 vCPU-minutes."]}}